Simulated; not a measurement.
{"formula": "Ca2AlRhO6", "space_group": "C2/m", "property": "magnetic moments under pressure", "method": {"name": "r²SCAN, from cells of slightly less and more volume with the shape and atoms relaxed, at 0 K", "program": "dft", "known_error": "In our tests of r²SCAN on three strongly magnetic metals, the net moment's fall with pressure was within 12% of the measured one in two of them, but three times too small in YFe₂, and in 29 crystals whose d ln m/d ln V was 1 or more, another meta-GGA found no magnetic order in half, and typically differed by a factor of two in the rest."}, "notes": ["The remaining notes are on the crystal's structure and ground state.", "Without a U, r²SCAN can turn an insulating oxide or halide with moments into a metal.", "r²SCAN can give a metal moments that are too large, or that the real one lacks, and can choose the wrong order."], "caution": "Some of these results are doubtful; see the notes after them.", "structure": {"cell": {"a": 9.208, "b": 5.317, "c": 5.376, "beta": 125.7}, "sites": [["Ca", "4i", 0.2507, 0, 0.7602], ["Al", "2a", 0, 0, 0], ["Rh", "2d", 0, 0.5, 0.5], ["O", "4i", 0.2455, 0, 0.3264], ["O", "8j", 0.0439, 0.246, 0.7981]], "relaxed_in": "r²SCAN", "starting_structure": "a calculated one from the Alexandria database"}, "values": {"log_moment_slope_with_log_volume": 0.05, "hydrostatic_bulk_modulus_GPa": 187}, "ground_state": {"method": "r²SCAN", "program": "dft", "energy_above_hull_meV_per_atom": 36, "magnetic_order": "ferromagnetic"}, "notes_on_the_results": {"notes": ["With 2% less and more volume (steps of 0.02 in ln V), and the shape and atoms relaxed, in the same magnetic order, the pressure changes by +3.90 and −3.58 GPa, which is a bulk modulus of 187 GPa. Each 1% of volume changes a by 0.33%, b by 0.38% and c by 0.26%, and the angles too.", "The integral of the spin density's size, which is 0.21 μB per atom, changes by −0.10% when squeezed and by +0.11% when stretched, so d ln m/d ln V is 0.05. The net moment doesn't change.", "Its elastic constants didn't settle whether the structure is mechanically stable, and these results are for it with its symmetry kept.", "The remaining notes are on the crystal's structure and ground state.", "The ground state leaves out spin–orbit coupling, which is strong on Rh, and can change or remove the moments, and with them the order and any gap."]}, "run_times": {"this_property": ["r²SCAN relaxation in a fixed cell, 7 runs (10 atoms, 900 k-points, spin-polarised): from 24 s (1 step) to 93 s (4 steps) on 16 vCPUs (Intel Xeon), summing to 6.2 min."]}}